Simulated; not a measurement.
{"formula": "CsLaZn2Cl8", "space_group": "R-3", "property": "band gap", "method": {"name": "HSE06, without phonons or spin–orbit coupling, but for the values that name the coupling", "program": "dft"}, "notes": ["HSE06's band edges were sought on its k-mesh, at points where the ground state's bands lie at or near their edges, and where its own levels pointed to a narrower gap. So a place that symmetry doesn't fix is usually taken from those bands, and is only rough.", "Coordinates of k are in the reciprocal axes of the conventional cell."], "structure": {"cell": {"a": 6.469, "c": 27.936}, "sites": [["Cs", "3a", 0, 0, 0], ["La", "3b", 0, 0, 0.5], ["Zn", "6c", 0, 0, 0.2563], ["Cl", "6c", 0, 0, 0.3344], ["Cl", "18f", -0.0051, 0.3513, 0.4422]], "relaxed_in": "r²SCAN+rVV10", "starting_structure": "a calculated one from the Alexandria database"}, "values": {"band_gap_eV": 5.26, "gap_type": "indirect", "valence_top_at": "near k = (0.64, −0.32, 0.71)", "conduction_bottom_at": "zone-boundary point k = (0, 0.5, 1)", "least_direct_gap_eV": 5.35, "least_direct_gap_at": "near k = (0.2, 0.4, 1)", "band_gap_with_spin_orbit_eV": 5.17}, "ground_state": {"method": "r²SCAN+rVV10", "program": "dft", "energy_above_hull_meV_per_atom": 56, "band_gap_eV": 4.0, "magnetic_order": "none"}, "notes_on_the_results": {"notes": ["The gap with spin–orbit coupling is HSE06's, less the 0.09 eV that the coupling takes from the gap in r²SCAN on this structure."], "on_the_method": {"known_error": "In our tests on ten ionic halides to which it gave 4 to 6 eV, HSE06 was 1.1 to 2.6 eV narrower than the measured band gap."}}, "run_times": {"this_property": ["HSE06 single point with band energies (12 atoms, 25 k-points, bands at 5 k-points): 18 s on 16 vCPUs (Intel Xeon).", "r²SCAN single point, 2 runs (12 atoms): 9 s (32 k-points) and 20 s (196 k-points) on 4 vCPUs (Intel Xeon).", "r²SCAN single point with band energies (12 atoms, 32 k-points, bands at 51 k-points): 8 s on 16 vCPUs (Intel Xeon).", "r²SCAN single point with band energies, 2 runs (12 atoms, 32 k-points): 17 s (bands at 30 k-points) and 19 s (bands at 41 k-points) on 4 vCPUs (Intel Xeon).", "r²SCAN+SOC single point with band energies (12 atoms, 32 k-points, with a search for the band edges over many further k-points): 9 s on 16 vCPUs (Intel Xeon).", "Together these used 14 vCPU-minutes.", "Of these, the runs added for a study of the band edges with spin–orbit coupling (methods run: r²SCAN, r²SCAN+SOC) used 8.9 vCPU-minutes.", "A calculation may also rest on runs that weren't added for it."]}}